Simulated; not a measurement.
{"formula": "SiC", "space_group": "R3m", "property": "band gap", "method": {"name": "HSE06, without phonons or spin–orbit coupling, but for the values that name the coupling", "program": "our DFT code", "known_error": "In our tests on 150 semiconductors to which it gave 1 to 4 eV, HSE06 missed the measured gap by 0.3 eV on average, and was up to about 1 eV too narrow in ionic ones."}, "notes": ["Coordinates of k are in the reciprocal axes of the conventional cell."], "caution": "The crystal's structure or ground state is in some doubt; see the notes after the results.", "structure": {"cell": {"a": 3.078, "c": 128.457}, "sites": [["Si", "3a", 0, 0, 0], ["Si", "3a", 0, 0, 0.0392], ["Si", "3a", 0, 0, 0.0784], ["Si", "3a", 0, 0, 0.1177], ["Si", "3a", 0, 0, 0.1569], ["Si", "3a", 0, 0, 0.1961], ["Si", "3a", 0, 0, 0.2353], ["Si", "3a", 0, 0, 0.2745], ["Si", "3a", 0, 0, 0.3138], ["Si", "3a", 0, 0, 0.3922], ["Si", "3a", 0, 0, 0.4706], ["Si", "3a", 0, 0, 0.549], ["Si", "3a", 0, 0, 0.6275], ["Si", "3a", 0, 0, 0.6863], ["Si", "3a", 0, 0, 0.7647], ["Si", "3a", 0, 0, 0.8432], ["Si", "3a", 0, 0, 0.9216], ["C", "3a", 0, 0, 0.0147], ["C", "3a", 0, 0, 0.0539], ["C", "3a", 0, 0, 0.0931], ["C", "3a", 0, 0, 0.1324], ["C", "3a", 0, 0, 0.1716], ["C", "3a", 0, 0, 0.2108], ["C", "3a", 0, 0, 0.25], ["C", "3a", 0, 0, 0.2892], ["C", "3a", 0, 0, 0.3285], ["C", "3a", 0, 0, 0.4069], ["C", "3a", 0, 0, 0.4854], ["C", "3a", 0, 0, 0.5638], ["C", "3a", 0, 0, 0.6422], ["C", "3a", 0, 0, 0.701], ["C", "3a", 0, 0, 0.7795], ["C", "3a", 0, 0, 0.8579], ["C", "3a", 0, 0, 0.9363]], "relaxed_in": "r²SCAN", "starting_structure": "a measured one from the Crystallography Open Database"}, "values": {"band_gap_eV": 2.93, "gap_type": "indirect", "valence_top_at": "Γ", "conduction_bottom_at": "zone-boundary point k = (0, 0.5, 1)", "least_direct_gap_eV": 4.17, "least_direct_gap_at": "zone-boundary point k = (0.5, 0, 0.5)", "band_gap_with_spin_orbit_eV": 2.92}, "measured": ["Measured on SiC (4H, P63mc): band gap 3.26 eV (300 K).", "Measured on SiC (6H, P63mc): band gap 3.05 eV.", "Measured on SiC (phase not stated): band gap 2.86 eV (indirect).", "Measured on SiC (3C, F-43m): smallest direct gap 5.8 eV (X5v-X1c critical point transition, assigned with band calculation, reflectivity).", "Measured on SiC (3C, F-43m): smallest direct gap 6.0 eV (298 K)."], "ground_state": {"method": "r²SCAN", "program": "our DFT code", "energy_above_hull_meV_per_atom": 0, "band_gap_eV": 2.41, "magnetic_order": "none"}, "notes_on_the_results": {"notes": ["The gap with spin–orbit coupling is HSE06's, less the 0.01 eV that the coupling takes from the gap in r²SCAN on this structure.", "The remaining notes are on the crystal's structure and ground state.", "Another structure of this formula is level with the crystal within the error of its estimate. The estimate rests on a stored DFT result in VASP's r²SCAN, shifted by a fit to the scale of our DFT code's r²SCAN. Only the shift depends on a structure that a learned potential relaxed."]}, "run_times": {"this_property": ["Our DFT code, HSE06 single point with band energies (34 atoms, 64 k-points, bands at 1 k-point): 60 s on 16 vCPUs (AMD EPYC).", "Our DFT code, r²SCAN+SOC single point with band energies (34 atoms, 64 k-points, with a search for the band edges over many further k-points): 87 s on 16 vCPUs (AMD EPYC).", "Together these used 39 vCPU-minutes.", "Of these, the runs added for a study of the band edges with spin–orbit coupling (methods run: r²SCAN+SOC) used 23 vCPU-minutes.", "A calculation may also rest on runs that weren't added for it."]}}